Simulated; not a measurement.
{"conductor": "RuAl (CsCl type)", "fault": "Ru-rich antiphase boundary on (1 1 1), with the vector 1/2[1 -1 1]", "series": ["Planar faults in RuAl (CsCl type)", "The transition-metal-rich antiphase boundary on (1 1 1), with the vector 1/2[1 -1 1], in CsCl type conductors"], "method_of_the_energies": "Plane-wave PAW DFT in our DFT code, at 0 K, without vibrations or spin–orbit coupling. The periodic cell has 42 atoms, and two faults about 18 Å apart, which an inversion makes alike. r²SCAN relaxed its atoms (to 0.015 eV/Å, on a coarser mesh, and without the program's test for saddles) and its third vector. The energies are single points on a mesh of 776 k-points in the whole zone, in 2 layers along the normal, with a Gaussian smearing of 0.15 eV extrapolated to none, and with the search for lower electronic states on. Those in PBEsol and RPBE are on r²SCAN's structures, scaled evenly to each method's own bulk volume. The plane waves fade out smoothly around 450 eV in r²SCAN, 450 eV in PBEsol and 450 eV in RPBE. The fault's energy is the excess over the perfect crystal, on the same k-points in the plane, so that much of their error cancels. This fault is off the crystal's composition, so its energy depends on the chemical potential of Al. It's given at that of elemental Al, the highest possible, at which the compound needn't be stable. It falls by 1.04 J/m² for each eV by which that potential is lower.", "method_of_the_resistance": "Landauer transmission at zero bias between two semi-infinite perfect crystals, from plane-wave PAW DFT in our DFT code, in r²SCAN, PBEsol and LAK (the meta-GGA of Lebeda, Aschebrock and Kümmel), all on one structure. The junction's potential comes from a slab of 56 atoms, with about 15 Å or more of each crystal, k-points that span 38 Å or more, a Gaussian smearing of 0.1 eV and no search for lower electronic states. The program then solved that slab again with Fermi–Dirac occupations at 300 K, on k-points that it chose for an error of 2% in the resistance (400 inequivalent ones in r²SCAN, where the table of runs counts the first run's). Each crystal's potential comes from a bulk run of its own. The plane waves fade out smoothly around 450 eV in r²SCAN, 360 eV in PBEsol and 570 eV in LAK. The conductance per area, G, is averaged over the electrons' energies at 300 K, with the atoms at rest, and is summed over 1,045 inequivalent k-points in r²SCAN, which the program refined. With G₁ and G₂ the perfect crystals' ballistic conductances, the specific resistance is 1/G − (1/G₁ + 1/G₂)/2, a formula that takes the arriving electrons' directions to be randomised. 1 fΩ m² is 10⁻¹⁵ Ω m². The junction is one fault of the periodic cell, cut midway to the next on each side, and not relaxed again.", "structure_found_by": "The crystal above a plane was moved by the vector, which has a part along the normal, so that atomic layers are missing or doubled there. The plane's place was chosen to leave it Ru-rich. r²SCAN relaxed that from a shaken start, in its smallest repeat. So it's the sharp fault, with no search for a wider or rebuilt one.", "tests": "For four faults in Cu, Ru and NiAl, a cell about 1.5 times as long, on finer meshes, changed the energy by under 1% and the resistance by under 3%. On 15 ordered grain boundaries in 11 conductors, 25 Å of each crystal in the slab changed the resistance by at most 0.5%. As a second code, SIESTA with TBtrans repeated 21 of our smaller general boundaries and faults in PBEsol, on the same structures and by the same formula. Of those, 9 had guests, and all were drawn at random. Our DFT code's whole resistance differed from SIESTA's by a median 0.9%, and by at most 19%.", "lab_check": "We found no usable measurement of the resistance of a boundary or fault in such a compound. On elemental metals' clean boundaries this method missed its lab check, as in earlier studies, since real polycrystals resisted up to several times as much. These energies haven't been compared with measurements.", "geometry": {"r²SCAN_lattice_constants_A": [2.983, 2.983, 2.983], "further_slide_as_it_relaxed_A": 0.0, "Al_atoms_beyond_the_formula's_per_nm2": -6.5}, "energy_at_the_chemical_potential_of_elemental_Al_J_m2": {"r²SCAN": 2.188, "PBEsol": 2.051, "RPBE": 1.959}, "resistance": {"r²SCAN": {"specific_resistance_fOhm_m2": 3.4, "conductance_per_fOhm_m2": 0.2429, "perfect_crystal's_ballistic_conductance_per_fOhm_m2": 1.39, "percent_of_channels_reflected": 82.5, "program's_estimate_of_the_k_sum's_error_in_the_conductance_percent": 1.6}, "PBEsol": {"specific_resistance_fOhm_m2": 3.19, "conductance_per_fOhm_m2": 0.2554, "perfect_crystal's_ballistic_conductance_per_fOhm_m2": 1.38, "percent_of_channels_reflected": 81.5, "program's_estimate_of_the_k_sum's_error_in_the_conductance_percent": 1.5}, "LAK": {"specific_resistance_fOhm_m2": 3.67, "conductance_per_fOhm_m2": 0.2277, "perfect_crystal's_ballistic_conductance_per_fOhm_m2": 1.39, "percent_of_channels_reflected": 83.6, "program's_estimate_of_the_k_sum's_error_in_the_conductance_percent": 1.6}}, "its_range_across_methods_as_percent_of_their_mean": 14.0, "resistivity_that_one_such_fault_across_a_line_every_10_nm_would_add_uOhm_cm": {"r²SCAN": 34.0, "PBEsol": 31.9, "LAK": 36.7}, "copper_by_the_same_methods": {"of": "the mean of six asymmetric high-angle grain boundaries", "specific_resistance_fOhm_m2": {"r²SCAN": 0.185, "PBEsol": 0.184, "LAK": 0.19}, "this_one's_over_that": {"r²SCAN": 18, "PBEsol": 17, "LAK": 19}}, "the_fault": {"about": "In r²SCAN, against the perfect crystal with as many atoms, so that the excess volume and the changes in pairs include the change of composition. An atom is disturbed if its dozen or so nearest neighbours lie, as a root mean square, over 0.26 Å from their places on either side, where one of the wrong element counts as missing.", "repeat's_area_A2": 15.4, "excess_volume_A3_per_A2": 0.16, "disturbed_atoms_per_nm2": 38.9, "thickness_of_their_layer_A": 4.3, "change_in_pairs_within_2.78_A_per_nm2": {"Al–Al": 0.0, "Al–Ru": -38.9, "Ru–Ru": 32.4}, "shortest_distances_A": {"Al–Al": {"here": 2.82, "in_the_bulk": 2.98}, "Al–Ru": {"here": 2.53, "in_the_bulk": 2.58}, "Ru–Ru": {"here": 2.61, "in_the_bulk": 2.98}}, "roomiest_hole's_distance_to_its_atoms_A": {"here": 1.72, "in_the_bulk": 1.67}}, "structure": {"repeat_in_the_plane_A": [[4.2186, 0.0, 0.0], [2.1093, 3.6535, 0.0]], "lower_crystal": {"fills_the_heights_below_A": -0.431, "vectors_A": [[-2.1093, -3.6535, 0.0], [2.1093, -3.6535, 0.0], [0.0, -2.4357, 1.7223]], "atoms_A": [["Ru", 0.0, 0.0, 0.0], ["Al", 0.0, 0.0, 2.583]]}, "atoms_between_A": [["Ru", 0.0, 0.0, 0.0], ["Al", 4.219, 2.435, 0.855], ["Ru", 2.109, 1.217, 1.72], ["Al", -0.001, -0.001, 2.591], ["Ru", 4.218, 2.434, 3.429], ["Al", 2.108, 1.216, 4.313], ["Ru", -0.001, -0.002, 5.184], ["Al", 4.217, 2.434, 5.979], ["Ru", 2.108, 1.216, 6.989], ["Al", -0.002, -0.002, 7.713], ["Ru", 4.216, 2.433, 8.644], ["Ru", 2.107, 1.217, 9.601], ["Al", -0.002, -0.001, 10.532], ["Ru", 4.217, 2.435, 11.256], ["Al", 2.107, 1.217, 12.266], ["Ru", -0.002, -0.001, 13.061], ["Al", 4.217, 2.435, 13.931], ["Ru", 2.108, 1.217, 14.816], ["Al", -0.001, -0.001, 15.654], ["Ru", 4.218, 2.435, 16.525], ["Al", 2.109, 1.217, 17.39], ["Ru", 0.0, 0.0, 18.245]], "upper_crystal": {"fills_the_heights_above_A": 18.675, "vectors_A": [[-2.1093, -3.6535, 0.0], [2.1093, -3.6535, 0.0], [0.0, -2.4357, 1.7223]], "atoms_A": [["Ru", 0.0, 0.0, 18.245], ["Al", 0.0, 0.0, 20.828]]}}, "run_times": ["r²SCAN relaxation of the bulk, in our DFT code, 2 runs (1 to 2 atoms): 5 to 8 s each on 16 vCPUs (AMD EPYC).", "r²SCAN relaxation of the faulted cell, in our DFT code (42 atoms): 9 s on one H200.", "r²SCAN single points of the grains' perfect crystals, in our DFT code, 2 runs (2 atoms): 10 to 17 s each on one H100.", "r²SCAN single point of the bicrystal, in our DFT code (42 atoms): 28 s on one H200.", "PBEsol relaxation of the bulk, in our DFT code, 2 runs (1 to 2 atoms): 5 to 6 s each on 16 vCPUs (AMD EPYC).", "PBEsol single point of the bicrystal, in our DFT code (42 atoms): 20 s on one H200.", "PBEsol single points of the grains' perfect crystals, in our DFT code (2 atoms): 15 s on one H200.", "RPBE relaxation of the bulk, in our DFT code, 2 runs (1 to 2 atoms): 6 s each on 16 vCPUs (AMD EPYC).", "RPBE single point of the bicrystal, in our DFT code (42 atoms): 23 s on one H200.", "RPBE single points of the grains' perfect crystals, in our DFT code (2 atoms): 15 s on one H200.", "r²SCAN single point of elemental Al, in our DFT code (1 atoms): 7 s on one H200.", "PBEsol single point of elemental Al, in our DFT code (1 atoms): 6 s on 16 vCPUs (AMD EPYC).", "RPBE single point of elemental Al, in our DFT code (1 atoms): 6 s on 16 vCPUs (AMD EPYC).", "r²SCAN transmission in our DFT code (56 atoms): 87 s on one H200.", "PBEsol transmission in our DFT code (56 atoms): 64 s on one H200.", "LAK transmission in our DFT code (56 atoms): 103 s on one H200."]}